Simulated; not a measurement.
{"material": "amorphous Si₀.₆Sc₀.₄O₁.₈ on Ge", "family": "amorphous insulators on silicon, germanium and other cubic channels", "design": {"channel": "Ge", "host": "Si", "guest": "Sc", "share": 0.4, "nitrogen": 0}, "what": "one periodic stack of amorphous Si₀.₆Sc₀.₄O₁.₈ and Ge(001), with two interfaces", "formula": "Sc20Ge88O106Si30", "method": "A stack is periodic, with two abrupt interfaces on Ge(001), and has no native oxide, interlayer, hydrogen or fixed charge. The insulator has just enough extra anions to take the electrons of the faces' cut bonds. The insulator was melted and quenched between the faces by the learned potential PET-MAD, with every mass set to 25 u, under restraints that keep the channel whole, its back bonds free of anions, the anions apart and the film unpolarised. Then r²SCAN relaxed it for up to about eight steps at one k-point, with the channel's inner planes held, and lined up the two sides by the potentials at their atoms. The insulator's edges are medians over 6 cells of the glass alone, which PET-MAD quenched and r²SCAN relaxed. They are from PBE0 with 1/ε∞ of exact exchange, in one snapshot of PET-MAD's zero-point and 300 K vibrations. The channel's edges are HSE06's at r²SCAN's lattice, with the valence edge raised as spin–orbit coupling raises r²SCAN's. The code is our DFT code, but for the channel's lattice and spin–orbit shift and the glass's ε∞, which are VASP's.", "check_against_measurements": {"summary": "This method failed its check, against internal photoemission from one group on 12 channels and photoemission from seven groups on silicon. Between channels, a change in the insulator's conduction edge over the channel's valence edge was 0.68 eV off (root mean square), where 0.5 was allowed and predicting no change gives 0.70. A change of insulator was 0.69 eV off for electrons, against 0.64, and 0.87 for holes, against 0.92. Without silica, both were about twice as far off as predicting no change. Against internal photoemission, the conduction edges of insulators other than silica lay 0.5 eV too low on silicon, on average, and 0.5 eV too high on germanium. Barriers for holes were 0.7 eV too high on average, and Al₂O₃'s and HfO₂'s on silicon 0.9 to 2.3 eV too high. Nine of the alloy channels weren't compared, SiGe among them. The channel's gap, which the barrier for electrons subtracts, is unchecked, as are the density, the permittivity and the bonds.", "properties": {}}, "caveats": ["The potential feels no long-range field, and it sets where the ions near the interface end up, and so the interface's dipole. Melting eight pairs again in r²SCAN moved their mean barriers by up to 0.7 eV, and the standard errors leave that out.", "A stack has a gap if r²SCAN gives it over 0.3 eV at its one k-point. The others are averaged in, and the mean is unsound if they are the majority.", "By our own rule, a cell is partly crystallised if its cations' strongest Bragg peak is over half a perfect crystal's. Glassy ones have 0.15 to 0.4 of it, and some lie between.", "The hybrid's gaps of these glasses can miss those of real films by about 2 eV either way. Silica's is 9.9 eV against a measured 8.9 (Afanas'ev and Stesmans, 2000)."], "this_stack": {"electron_barrier_ev": 3.757, "hole_barrier_ev": 3.477, "r2scan_gap_at_one_k_point_ev": 0.745}, "mean_of_all_stacks": {"electron_barrier_ev": 3.606, "hole_barrier_ev": 3.629, "percent_with_a_gap": 90.0}, "partly_crystallised": false, "strongest_bragg_peak_of_the_cations": 0.159, "mean_atom_of_the_channel_faces": {"bonds_to_insulator_anions": 2.0, "bonds_to_insulator_cations": 0.0, "bonds_along_the_face": 0.0, "share_with_under_four_bonds": 0.062}, "largest_force_left_ev_angstrom": 0.182, "quench_ps": 13.8, "structure_from_learned_potential": {"lattice_angstrom": [[11.361, 0.0, 0.0], [0.0, 11.361, 0.0], [0.0, 0.0, 32.511]], "sites_fractional": [["Ge", 0.995, 0.9659, 0.4394], ["Ge", 0.2548, 0.2326, 0.434], ["Ge", 0.0058, 0.4893, 0.4458], ["Ge", 0.3014, 0.7739, 0.4358], ["Ge", 0.5, 0.9897, 0.4313], ["Ge", 0.7925, 0.2831, 0.443], ["Ge", 0.541, 0.5312, 0.4288], ["Ge", 0.7559, 0.7433, 0.4466], ["Ge", 0.1314, 0.3745, 0.3965], ["Ge", 0.387, 0.1257, 0.3891], ["Ge", 0.1351, 0.8654, 0.3947], ["Ge", 0.3868, 0.6279, 0.3891], ["Ge", 0.6448, 0.3727, 0.3945], ["Ge", 0.8876, 0.126, 0.3997], ["Ge", 0.6397, 0.8658, 0.3952], ["Ge", 0.8839, 0.624, 0.3999], ["Ge", 0.0033, 0.2524, 0.352], ["Ge", 0.2521, 1.0, 0.35], ["Ge", 0.0014, 0.7473, 0.352], ["Ge", 0.2508, 0.5, 0.3508], ["Ge", 0.5082, 0.2576, 0.3497], ["Ge", 0.7561, 0.0042, 0.3531], ["Ge", 0.5105, 0.7566, 0.348], ["Ge", 0.7593, 0.5068, 0.3512], ["Ge", 0.125, 0.125, 0.3058], ["Ge", 0.375, 0.375, 0.3058], ["Ge", 0.125, 0.625, 0.3058], ["Ge", 0.375, 0.875, 0.3058], ["Ge", 0.625, 0.125, 0.3058], ["Ge", 0.875, 0.375, 0.3058], ["Ge", 0.625, 0.625, 0.3058], ["Ge", 0.875, 0.875, 0.3058], ["Ge", 0.0, 0.0, 0.2621], ["Ge", 0.25, 0.25, 0.2621], ["Ge", 0.0, 0.5, 0.2621], ["Ge", 0.25, 0.75, 0.2621], ["Ge", 0.5, 0.0, 0.2621], ["Ge", 0.75, 0.25, 0.2621], ["Ge", 0.5, 0.5, 0.2621], ["Ge", 0.75, 0.75, 0.2621], ["Ge", 0.125, 0.375, 0.2184], ["Ge", 0.375, 0.125, 0.2184], ["Ge", 0.125, 0.875, 0.2184], ["Ge", 0.375, 0.625, 0.2184], ["Ge", 0.625, 0.375, 0.2184], ["Ge", 0.875, 0.125, 0.2184], ["Ge", 0.625, 0.875, 0.2184], ["Ge", 0.875, 0.625, 0.2184], ["Ge", 0.0, 0.25, 0.1747], ["Ge", 0.25, 0.0, 0.1747], ["Ge", 0.0, 0.75, 0.1747], ["Ge", 0.25, 0.5, 0.1747], ["Ge", 0.5, 0.25, 0.1747], ["Ge", 0.75, 0.0, 0.1747], ["Ge", 0.5, 0.75, 0.1747], ["Ge", 0.75, 0.5, 0.1747], ["Ge", 0.125, 0.125, 0.131], ["Ge", 0.375, 0.375, 0.131], ["Ge", 0.125, 0.625, 0.131], ["Ge", 0.375, 0.875, 0.131], ["Ge", 0.625, 0.125, 0.131], ["Ge", 0.875, 0.375, 0.131], ["Ge", 0.625, 0.625, 0.131], ["Ge", 0.875, 0.875, 0.131], ["Ge", 0.0082, 0.9974, 0.0886], ["Ge", 0.2485, 0.2468, 0.0843], ["Ge", 0.0056, 0.495, 0.0873], ["Ge", 0.251, 0.7495, 0.0849], ["Ge", 0.4977, 0.0047, 0.0865], ["Ge", 0.7436, 0.2536, 0.0879], ["Ge", 0.493, 0.507, 0.0872], ["Ge", 0.7519, 0.7474, 0.0882], ["Ge", 0.1169, 0.3665, 0.0397], ["Ge", 0.3774, 0.125, 0.0384], ["Ge", 0.1388, 0.8877, 0.0416], ["Ge", 0.3624, 0.6153, 0.0391], ["Ge", 0.6228, 0.389, 0.0451], ["Ge", 0.8725, 0.1173, 0.0509], ["Ge", 0.6241, 0.873, 0.0476], ["Ge", 0.8826, 0.6241, 0.0466], ["Ge", 0.9562, 0.2538, 0.0026], ["Ge", 0.2555, 0.0106, 0.9875], ["Ge", 0.9934, 0.7681, 0.0067], ["Ge", 0.2452, 0.474, 0.992], ["Ge", 0.4821, 0.2843, 0.0016], ["Ge", 0.7535, 0.9966, 0.0051], ["Ge", 0.5031, 0.7487, 0.0054], ["Ge", 0.7754, 0.4878, 0.0023], ["O", 0.2984, 0.304, 0.5425], ["O", 0.1678, 0.1031, 0.8224], ["O", 0.5286, 0.2424, 0.7611], ["O", 0.3619, 0.3707, 0.9838], ["O", 0.7829, 0.2528, 0.7975], ["Sc", 0.1425, 0.0728, 0.5231], ["O", 0.9987, 0.5922, 0.7134], ["O", 0.0759, 0.714, 0.9665], ["O", 0.0461, 0.9537, 0.4914], ["O", 0.9355, 0.37, 0.5698], ["O", 0.7151, 0.2315, 0.4863], ["O", 0.3645, 0.7251, 0.4821], ["O", 0.4054, 0.6054, 0.6787], ["Si", 0.4888, 0.6974, 0.7044], ["O", 0.1698, 0.4984, 0.9469], ["O", 0.1572, 0.4772, 0.5634], ["Si", 0.6427, 0.8828, 0.6029], ["O", 0.4219, 0.8472, 0.9749], ["O", 0.1836, 0.6748, 0.8773], ["O", 0.1605, 0.9023, 0.7815], ["O", 0.0808, 0.555, 0.4895], ["O", 0.015, 0.3645, 0.6926], ["Si", 0.8541, 0.1307, 0.7886], ["O", 0.7015, 0.0991, 0.9716], ["Si", 0.2233, 0.9749, 0.8186], ["O", 0.3261, 0.4986, 0.8308], ["O", 0.6801, 0.8963, 0.8445], ["O", 0.844, 0.3539, 0.9859], ["O", 0.8062, 0.5802, 0.5702], ["Si", 0.8943, 0.8612, 0.927], ["O", 0.7876, 0.274, 0.6906], ["O", 0.2254, 0.2531, 0.7665], ["O", 0.0294, 0.682, 0.557], ["O", 0.2229, 0.7342, 0.7314], ["O", 0.4233, 0.8306, 0.6947], ["Si", 0.3803, 0.3668, 0.5075], ["Sc", 0.8892, 0.0258, 0.5965], ["O", 0.1788, 0.1492, 0.4692], ["O", 0.3287, 0.7451, 0.815], ["O", 0.9576, 0.864, 0.5845], ["O", 0.6766, 0.4322, 0.7699], ["O", 0.5273, 0.3858, 0.8231], ["Si", 0.6423, 0.2867, 0.5261], ["Sc", 0.15, 0.8172, 0.5866], ["Si", 0.9795, 0.8514, 0.6765], ["O", 0.5379, 0.9491, 0.9101], ["O", 0.5423, 0.517, 0.939], ["Sc", 0.741, 0.3889, 0.8379], ["O", 0.9295, 0.1709, 0.9551], ["O", 0.7817, 0.4949, 0.698], ["O", 0.4884, 0.6545, 0.5476], ["O", 0.1715, 0.491, 0.7574], ["O", 0.9688, 0.5492, 0.6345], ["O", 0.3532, 0.5063, 0.508], ["O", 0.6289, 0.6247, 0.4577], ["O", 0.7696, 0.7476, 0.5021], ["O", 0.5593, 0.2804, 0.9535], ["O", 0.8107, 0.5404, 0.8443], ["O", 0.9345, 0.1923, 0.6244], ["Sc", 0.7837, 0.6641, 0.716], ["Si", 0.6966, 0.8971, 0.7932], ["O", 0.0692, 0.1647, 0.8941], ["O", 0.7282, 0.9905, 0.6129], ["Si", 0.0376, 0.0932, 0.9347], ["O", 0.5838, 0.3887, 0.6706], ["O", 0.7105, 0.7546, 0.6046], ["O", 0.0141, 0.8479, 0.7253], ["O", 0.3249, 0.2644, 0.8331], ["O", 0.2089, 0.8987, 0.8597], ["Si", 0.5436, 0.3812, 0.771], ["Sc", 0.9601, 0.1637, 0.6853], ["O", 0.8827, 0.8601, 0.4519], ["Si", 0.2871, 0.119, 0.6879], ["O", 0.377, 0.791, 0.8964], ["O", 0.9198, 0.7442, 0.9], ["O", 0.661, 0.6771, 0.8926], ["O", 0.3525, 0.3261, 0.4612], ["O", 0.52, 0.8966, 0.628], ["O", 0.3005, 0.8007, 0.6284], ["O", 0.8646, 0.7644, 0.6715], ["O", 0.9968, 0.9611, 0.9232], ["Si", 0.1206, 0.5894, 0.5366], ["O", 0.6615, 0.3615, 0.8943], ["Si", 0.8112, 0.4385, 0.5771], ["Sc", 0.6576, 0.6922, 0.5478], ["Sc", 0.7495, 0.22, 0.9241], ["O", 0.7677, 0.5497, 0.9525], ["O", 0.1996, 0.9546, 0.5608], ["Sc", 0.9122, 0.8566, 0.5199], ["O", 0.4345, 0.4522, 0.7496], ["O", 0.7175, 0.3958, 0.5429], ["O", 0.3345, 0.2598, 0.6871], ["Sc", 0.3907, 0.1545, 0.7739], ["Si", 0.3972, 0.3869, 0.8453], ["O", 0.3614, 0.9969, 0.8067], ["O", 0.5692, 0.911, 0.7721], ["O", 0.8288, 0.9961, 0.5344], ["O", 0.3411, 0.0533, 0.7285], ["Si", 0.7257, 0.3879, 0.6688], ["O", 0.2411, 0.6752, 0.544], ["Si", 0.6646, 0.9701, 0.8877], ["O", 0.6188, 0.7061, 0.9732], ["O", 0.7662, 0.9113, 0.9164], ["O", 0.4212, 0.3722, 0.8939], ["O", 0.7613, 0.7694, 0.7858], ["Si", 0.0309, 0.5006, 0.6745], ["O", 0.0148, 0.1496, 0.5549], ["O", 0.7629, 0.4031, 0.6217], ["Si", 0.393, 0.8942, 0.6487], ["O", 0.563, 0.0282, 0.4769], ["O", 0.9369, 0.1145, 0.8293], ["Si", 0.0416, 0.5514, 0.7606], ["Si", 0.541, 0.3863, 0.9191], ["Sc", 0.4204, 0.4185, 0.6682], ["O", 0.0841, 0.7822, 0.6501], ["O", 0.8732, 0.2914, 0.8783], ["Si", 0.2401, 0.3744, 0.5827], ["Sc", 0.3267, 0.5823, 0.778], ["Si", 0.9832, 0.2213, 0.8587], ["O", 0.1462, 0.1531, 0.6911], ["O", 0.8977, 0.3856, 0.4641], ["Sc", 0.7853, 0.7011, 0.8509], ["O", 0.6921, 0.1076, 0.8841], ["O", 0.1775, 0.5074, 0.6729], ["Sc", 0.0744, 0.6214, 0.9165], ["Sc", 0.1827, 0.3365, 0.7142], ["O", 0.6063, 0.8769, 0.5539], ["O", 0.078, 0.3065, 0.8335], ["O", 0.6266, 0.6954, 0.6971], ["O", 0.3422, 0.4134, 0.6134], ["Si", 0.3703, 0.6423, 0.5222], ["O", 0.3146, 0.9949, 0.9368], ["O", 0.9251, 0.1701, 0.747], ["Si", 0.4163, 0.8947, 0.927], ["O", 0.7795, 0.0106, 0.782], ["O", 0.6247, 0.1769, 0.5556], ["O", 0.9398, 0.4653, 0.7754], ["Sc", 0.6581, 0.0288, 0.5269], ["O", 0.9539, 0.9867, 0.6629], ["Sc", 0.8954, 0.6934, 0.6088], ["Si", 0.0065, 0.2568, 0.5876], ["Sc", 0.2349, 0.6811, 0.6724], ["O", 0.133, 0.1005, 0.972], ["Si", 0.1107, 0.7918, 0.7557], ["Si", 0.2761, 0.7697, 0.861], ["Si", 0.6474, 0.6155, 0.9357], ["Sc", 0.4074, 0.8643, 0.7646], ["O", 0.1402, 0.289, 0.6031], ["O", 0.4568, 0.6918, 0.753], ["O", 0.3308, 0.0245, 0.6525], ["O", 0.5188, 0.3464, 0.5128], ["O", 0.8775, 0.8534, 0.9793], ["O", 0.0545, 0.6828, 0.783], ["Sc", 0.8298, 0.3554, 0.7457], ["O", 0.3622, 0.916, 0.4383], ["Si", 0.1911, 0.2411, 0.8145]]}, "structure_after_r2scan": {"lattice_angstrom": [[11.361, 0.0, 0.0], [0.0, 11.361, 0.0], [0.0, 0.0, 32.511]], "sites_fractional": [["Ge", 0.9832, 0.9692, 0.4356], ["Ge", 0.2487, 0.2395, 0.4315], ["Ge", 0.9927, 0.4921, 0.4428], ["Ge", 0.293, 0.7791, 0.4324], ["Ge", 0.4928, 0.9958, 0.428], ["Ge", 0.7818, 0.2851, 0.4394], ["Ge", 0.5351, 0.5303, 0.4256], ["Ge", 0.7443, 0.7477, 0.4432], ["Ge", 0.1227, 0.3773, 0.3957], ["Ge", 0.3805, 0.1322, 0.3876], ["Ge", 0.1267, 0.87, 0.3932], ["Ge", 0.3765, 0.6263, 0.3892], ["Ge", 0.6401, 0.3742, 0.3914], ["Ge", 0.8792, 0.128, 0.3983], ["Ge", 0.6315, 0.8698, 0.394], ["Ge", 0.8755, 0.6274, 0.399], ["Ge", 0.9995, 0.2511, 0.3509], ["Ge", 0.2506, 0.0004, 0.349], ["Ge", 0.9982, 0.7464, 0.3507], ["Ge", 0.2469, 0.4974, 0.3496], ["Ge", 0.5059, 0.2573, 0.3478], ["Ge", 0.7528, 0.0026, 0.3515], ["Ge", 0.5064, 0.753, 0.348], ["Ge", 0.7579, 0.508, 0.3495], ["Ge", 0.125, 0.125, 0.3058], ["Ge", 0.375, 0.375, 0.3058], ["Ge", 0.125, 0.625, 0.3058], ["Ge", 0.375, 0.875, 0.3058], ["Ge", 0.625, 0.125, 0.3058], ["Ge", 0.875, 0.375, 0.3058], ["Ge", 0.625, 0.625, 0.3058], ["Ge", 0.875, 0.875, 0.3058], ["Ge", 0.0, 0.0, 0.2621], ["Ge", 0.25, 0.25, 0.2621], ["Ge", 0.0, 0.5, 0.2621], ["Ge", 0.25, 0.75, 0.2621], ["Ge", 0.5, 0.0, 0.2621], ["Ge", 0.75, 0.25, 0.2621], ["Ge", 0.5, 0.5, 0.2621], ["Ge", 0.75, 0.75, 0.2621], ["Ge", 0.125, 0.375, 0.2184], ["Ge", 0.375, 0.125, 0.2184], ["Ge", 0.125, 0.875, 0.2184], ["Ge", 0.375, 0.625, 0.2184], ["Ge", 0.625, 0.375, 0.2184], ["Ge", 0.875, 0.125, 0.2184], ["Ge", 0.625, 0.875, 0.2184], ["Ge", 0.875, 0.625, 0.2184], ["Ge", 0.0, 0.25, 0.1747], ["Ge", 0.25, 0.0, 0.1747], ["Ge", 0.0, 0.75, 0.1747], ["Ge", 0.25, 0.5, 0.1747], ["Ge", 0.5, 0.25, 0.1747], ["Ge", 0.75, 0.0, 0.1747], ["Ge", 0.5, 0.75, 0.1747], ["Ge", 0.75, 0.5, 0.1747], ["Ge", 0.125, 0.125, 0.131], ["Ge", 0.375, 0.375, 0.131], ["Ge", 0.125, 0.625, 0.131], ["Ge", 0.375, 0.875, 0.131], ["Ge", 0.625, 0.125, 0.131], ["Ge", 0.875, 0.375, 0.131], ["Ge", 0.625, 0.625, 0.131], ["Ge", 0.875, 0.875, 0.131], ["Ge", 0.0056, 0.9996, 0.0891], ["Ge", 0.2502, 0.2456, 0.0852], ["Ge", 0.0037, 0.4972, 0.0871], ["Ge", 0.2476, 0.751, 0.086], ["Ge", 0.4988, 0.0042, 0.0861], ["Ge", 0.7427, 0.2518, 0.0879], ["Ge", 0.4948, 0.5041, 0.0868], ["Ge", 0.7487, 0.7509, 0.0871], ["Ge", 0.1198, 0.3652, 0.0416], ["Ge", 0.3776, 0.1248, 0.038], ["Ge", 0.1346, 0.8895, 0.0418], ["Ge", 0.3594, 0.6171, 0.0413], ["Ge", 0.6226, 0.3829, 0.0431], ["Ge", 0.8679, 0.1143, 0.0499], ["Ge", 0.6237, 0.8787, 0.0436], ["Ge", 0.8778, 0.6252, 0.045], ["Ge", 0.965, 0.2484, 0.0051], ["Ge", 0.261, 0.0032, 0.9882], ["Ge", 0.9869, 0.7749, 0.0064], ["Ge", 0.2455, 0.4764, 0.9952], ["Ge", 0.4764, 0.2843, 0.9992], ["Ge", 0.7573, 0.9957, 0.9998], ["Ge", 0.5058, 0.7363, 0.0068], ["Ge", 0.7788, 0.479, 0.003], ["O", 0.2901, 0.3273, 0.5373], ["O", 0.1484, 0.1139, 0.8175], ["O", 0.4921, 0.2496, 0.7559], ["O", 0.358, 0.3731, 0.9821], ["O", 0.7586, 0.2644, 0.7951], ["Sc", 0.1202, 0.0876, 0.5202], ["O", 0.9659, 0.6075, 0.7104], ["O", 0.0733, 0.7388, 0.9648], ["O", 0.0262, 0.9674, 0.4883], ["O", 0.9207, 0.3904, 0.5685], ["O", 0.6885, 0.2428, 0.4799], ["O", 0.3595, 0.7505, 0.4801], ["O", 0.3703, 0.6178, 0.6743], ["Si", 0.4583, 0.7083, 0.6987], ["O", 0.168, 0.5124, 0.9513], ["O", 0.1436, 0.4931, 0.5602], ["Si", 0.6135, 0.8959, 0.5984], ["O", 0.4588, 0.7669, 0.9569], ["O", 0.1652, 0.6825, 0.8745], ["O", 0.1277, 0.9146, 0.7788], ["O", 0.0589, 0.5645, 0.4867], ["O", 0.9825, 0.3795, 0.6909], ["Si", 0.8286, 0.1419, 0.7853], ["O", 0.7107, 0.0861, 0.9612], ["Si", 0.1975, 0.9827, 0.8151], ["O", 0.2991, 0.5115, 0.8261], ["O", 0.6753, 0.8734, 0.8352], ["O", 0.8639, 0.3552, 0.9889], ["O", 0.7801, 0.5936, 0.5672], ["Si", 0.8943, 0.862, 0.925], ["O", 0.7626, 0.2823, 0.6855], ["O", 0.1948, 0.2697, 0.7637], ["O", 0.0096, 0.6918, 0.5552], ["O", 0.1932, 0.7469, 0.7274], ["O", 0.3958, 0.8443, 0.6908], ["Si", 0.3687, 0.39, 0.5017], ["Sc", 0.863, 0.0417, 0.591], ["O", 0.1742, 0.1568, 0.4674], ["O", 0.2945, 0.7539, 0.808], ["O", 0.9318, 0.8806, 0.5785], ["O", 0.6431, 0.4356, 0.7638], ["O", 0.4956, 0.3974, 0.8168], ["Si", 0.6235, 0.306, 0.5201], ["Sc", 0.1234, 0.8333, 0.5831], ["Si", 0.9504, 0.8664, 0.6722], ["O", 0.5433, 0.9282, 0.9035], ["O", 0.5336, 0.5082, 0.9378], ["Sc", 0.6923, 0.4045, 0.8283], ["O", 0.9498, 0.1641, 0.9591], ["O", 0.7558, 0.5022, 0.6942], ["O", 0.466, 0.658, 0.5449], ["O", 0.1379, 0.506, 0.7538], ["O", 0.934, 0.5619, 0.6318], ["O", 0.3302, 0.527, 0.4979], ["O", 0.6203, 0.6278, 0.4528], ["O", 0.7485, 0.7598, 0.4986], ["O", 0.5403, 0.2726, 0.9482], ["O", 0.7527, 0.557, 0.8423], ["O", 0.9159, 0.206, 0.6195], ["Sc", 0.7504, 0.6824, 0.7098], ["Si", 0.6769, 0.9004, 0.7825], ["O", 0.0561, 0.1576, 0.8897], ["O", 0.6952, 0.0103, 0.6035], ["Si", 0.0451, 0.0898, 0.9324], ["O", 0.558, 0.3973, 0.6679], ["O", 0.6862, 0.7714, 0.6008], ["O", 0.9892, 0.8647, 0.7202], ["O", 0.2968, 0.2776, 0.8304], ["O", 0.1866, 0.9072, 0.8566], ["Si", 0.5086, 0.3882, 0.7641], ["Sc", 0.9298, 0.1761, 0.6811], ["O", 0.8716, 0.8632, 0.4476], ["Si", 0.2558, 0.1339, 0.6841], ["O", 0.3676, 0.7932, 0.8848], ["O", 0.9154, 0.7344, 0.9036], ["O", 0.6545, 0.6926, 0.9082], ["O", 0.3493, 0.3352, 0.4566], ["O", 0.4919, 0.912, 0.624], ["O", 0.2721, 0.8155, 0.625], ["O", 0.8362, 0.7809, 0.6659], ["O", 0.9991, 0.9574, 0.9225], ["Si", 0.1009, 0.6026, 0.5333], ["O", 0.6299, 0.3515, 0.8857], ["Si", 0.7915, 0.4521, 0.574], ["Sc", 0.6338, 0.7045, 0.5445], ["Sc", 0.7201, 0.2097, 0.9134], ["O", 0.763, 0.5232, 0.9507], ["O", 0.1741, 0.9721, 0.5587], ["Sc", 0.8869, 0.8734, 0.5155], ["O", 0.4014, 0.4609, 0.7424], ["O", 0.7136, 0.4027, 0.5364], ["O", 0.3037, 0.2737, 0.6839], ["Sc", 0.3565, 0.1614, 0.7714], ["Si", 0.3691, 0.4003, 0.8417], ["O", 0.3353, 0.001, 0.8026], ["O", 0.5427, 0.9218, 0.7687], ["O", 0.8016, 0.0131, 0.5288], ["O", 0.3047, 0.0666, 0.7252], ["Si", 0.6997, 0.398, 0.6646], ["O", 0.2195, 0.6916, 0.5373], ["Si", 0.6614, 0.9572, 0.8777], ["O", 0.6286, 0.6484, 0.9917], ["O", 0.777, 0.9065, 0.9022], ["O", 0.3979, 0.3862, 0.8901], ["O", 0.7373, 0.7873, 0.7613], ["Si", 0.9967, 0.5149, 0.672], ["O", 0.9851, 0.1656, 0.5486], ["O", 0.733, 0.412, 0.6166], ["Si", 0.3647, 0.9089, 0.6453], ["O", 0.5403, 0.0329, 0.4759], ["O", 0.9145, 0.12, 0.825], ["Si", 0.0078, 0.5671, 0.7577], ["Si", 0.5197, 0.3829, 0.9151], ["Sc", 0.3953, 0.4297, 0.6662], ["O", 0.0531, 0.7963, 0.645], ["O", 0.8549, 0.2781, 0.8814], ["Si", 0.2246, 0.387, 0.5781], ["Sc", 0.2958, 0.5941, 0.7727], ["Si", 0.9624, 0.2179, 0.8577], ["O", 0.1154, 0.1692, 0.6864], ["O", 0.8859, 0.3871, 0.4603], ["Sc", 0.764, 0.7086, 0.8629], ["O", 0.6734, 0.0953, 0.8718], ["O", 0.1428, 0.5214, 0.6689], ["Sc", 0.0739, 0.629, 0.9189], ["Sc", 0.1523, 0.3515, 0.711], ["O", 0.576, 0.8849, 0.5497], ["O", 0.0497, 0.3123, 0.8328], ["O", 0.5929, 0.702, 0.6872], ["O", 0.3204, 0.4241, 0.611], ["Si", 0.3507, 0.6578, 0.5176], ["O", 0.3431, 0.9583, 0.9449], ["O", 0.8973, 0.183, 0.7435], ["Si", 0.4287, 0.8624, 0.922], ["O", 0.7529, 0.0223, 0.7783], ["O", 0.5904, 0.2, 0.5494], ["O", 0.9069, 0.4808, 0.7732], ["Sc", 0.6294, 0.0438, 0.5269], ["O", 0.923, 0.0007, 0.6576], ["Sc", 0.8708, 0.7076, 0.6051], ["Si", 0.9868, 0.2705, 0.5826], ["Sc", 0.203, 0.6932, 0.6682], ["O", 0.161, 0.0935, 0.9613], ["Si", 0.0812, 0.8055, 0.7518], ["Si", 0.2534, 0.7776, 0.8555], ["Si", 0.642, 0.5998, 0.9441], ["Sc", 0.3817, 0.8719, 0.7603], ["O", 0.1249, 0.2946, 0.5946], ["O", 0.4303, 0.7006, 0.7476], ["O", 0.3026, 0.0392, 0.649], ["O", 0.5096, 0.3852, 0.507], ["O", 0.8634, 0.8628, 0.9766], ["O", 0.0231, 0.6986, 0.7793], ["Sc", 0.8059, 0.3661, 0.7407], ["O", 0.3548, 0.9196, 0.4273], ["Si", 0.1633, 0.2538, 0.8116]]}, "definitions": "The barrier for holes is the channel's valence edge less the insulator's, and that for electrons is the insulator's conduction edge less the channel's. By our own rule, the glass's valence edge passes over one filled level for every 20 anions, which in oxides usually puts it 0.2 to 0.7 eV under the highest, and with nitrogen can put it further. Its conduction edge passes over up to as many empty levels that are spread over fewer than ten atoms.", "run_times": ["r²SCAN and HSE06 on the channel's crystal in our DFT code (8 atoms): 44 s on 16 vCPUs (Intel Xeon).", "melt, quench and vibrations of the glass with PET-MAD, 6 runs (112 atoms): 978 to 3,005 s each on 4 vCPUs (AMD EPYC, Intel Xeon).", "r²SCAN relaxation of the glass in our DFT code, 6 runs (112 atoms): 117 to 459 s each on 16 vCPUs (AMD EPYC).", "levels of the glass in our DFT code, once with HSE06 and twice with dielectric-dependent PBE0, 6 runs (112 atoms): 226 to 379 s each on 16 vCPUs (AMD EPYC, Intel Xeon).", "melt and quench of the insulator on the channel with PET-MAD, 10 runs (244 atoms): 617 to 1,587 s each on 16 vCPUs (AMD EPYC, Intel Xeon).", "r²SCAN relaxation of the stack in our DFT code, 10 runs (244 atoms): 232 to 1,167 s each on 16 vCPUs (AMD EPYC, Intel Xeon)."]}